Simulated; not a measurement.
{"formula": "Pt3AuO6", "space_group": "Cmmm", "property": "magnetic ground state among collinear orders", "method": {"name": "r²SCAN", "program": "dft", "known_error": "On oxides and halides that come out as metals without a U in our tests, it told rightly whether a magnet has a net moment or is an antiferromagnet in 25 of 44, and gave moments to 32 of 38 that have no magnetic order. Its competing phases and elements may have used any of our builds. Put on one zero, their energies agreed within 0.13 meV per atom in nine of ten, but about one magnetic run in fifty ended in another state."}, "notes": ["The moments are spins alone, and a site's is that within a sphere whose radius is about 0.4 of its atom's shortest bond.", "A label such as O1 counts that element's sites, in the structure's order.", "The values with spin–orbit coupling rest on a further run, with no atom moved and the spins started along c. All the others leave it out.", "Without a U, r²SCAN can turn an insulating oxide or halide with moments into a metal.", "r²SCAN can give a metal moments that are too large, or that the real one lacks, and can choose the wrong order."], "caution": "Some of these results are doubtful; see the notes after them.", "values": {"magnetic_order": "ferromagnetic", "kind_of_order_is_decided_in_this_method": true, "net_moment_μB_per_formula_unit": 0.83, "magnetisation_T": 0.082, "site_moments_μB": {"Au": 0.39, "O1": 0.18}, "spin_polarisation_at_fermi_level_percent": -17, "with_spin_orbit": {"sizes_of_spin_moments_μB": {"Au": 0.37, "O": {"from": 0.0, "to": 0.17}}, "net_spin_moment_μB_per_formula_unit": 0.75}, "without_it_on_the_same_k_points": {"sizes_of_spin_moments_μB": {"Au": 0.39, "O": {"from": 0.0, "to": 0.18}}, "net_spin_moment_μB_per_formula_unit": 0.8}, "list_of_orders": [{"order": "parallel spins", "energy_meV_per_magnetic_atom": 0}, {"order": "spins opposed in none of the Au–Au pairs at 3.12 Å and all at 6.33 Å", "energy_meV_per_magnetic_atom": 6.0}, {"order": "spins opposed in none of the Au–Au pairs at 3.12 Å and half at 6.33 Å", "energy_meV_per_magnetic_atom": 12.2}, {"order": "spins opposed in all of the Au–Au pairs at 3.12 Å and none at 6.33 Å", "energy_meV_per_magnetic_atom": 15.0}]}, "structure": {"cell": {"a": 7.306, "b": 10.348, "c": 3.124}, "sites": [["Pt", "2a", 0, 0, 0], ["Pt", "4f", 0.25, 0.25, 0.5], ["Au", "2b", 0.5, 0, 0], ["O", "4j", 0, 0.3384, 0.5], ["O", "8p", 0.1988, 0.1314, 0]], "relaxed_in": "r²SCAN", "starting_structure": "a calculated one from the Alexandria database"}, "ground_state": {"method": "r²SCAN", "program": "dft", "energy_above_hull_meV_per_atom": 102}, "notes_on_the_results": {"notes": ["By their coarse meshes of k-points, the list's energies can be several meV off.", "The polarisation is averaged over about 0.1 eV, and is negative since it favours the minority spin.", "This is the lowest state found from 11 collinear starts. The list's distances and energies, per Au, are from rougher runs with fewer k-points, on the structure relaxed from parallel spins. With the two compared states relaxed and with the full k-points, the best other state lies 4.2 meV per Au higher. The list leaves out further states, from +15.3 up.", "It isn't a half-metal: the majority spin has a gap of 0.50 eV, but the Fermi level lies 0.21 eV below it."]}}